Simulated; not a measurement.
{"formula": "Mn2FeGeC", "space_group": "C2/m", "property": "orbital make-up of the electronic states", "method": {"name": "r²SCAN, with Löwdin's projections of the states", "program": "our DFT code", "known_error": "In our tests on 61 crystals, our DFT code and VASP agreed within 0.05 eV on a centre and 1 point on a share nine times in ten, but another choice of orbitals often changes a share by 10 to 60% of itself, and typically moves a centre by 0.1 eV, or by 0.3 for an early metal's d and 0.7 for a metal's p."}, "notes": ["Our DFT code projects the states on free atoms' orbitals, made orthogonal by Löwdin's method, and our own script averages over energy, so counts and shares are approximate.", "A shell's centre is the mean energy of the middle 80% of its filled states, over all its element's atoms, and its marks are the means around their 10% and 90% points. Its count includes its share of the bonds, so a formally empty shell has one too.", "Energies are from the Fermi level, and states are counted down to −12 eV, or −17 for Ge 4s, Ge 4p and C 2p. A shell may have gaps between its marks, so its centre is a mean and needn't be a level. Weight in a distant band can pull a mark far out, and the centre too.", "Densities of states are of both spins, and are converged to about 5%, except beside narrow peaks and in dips. Those at the Fermi level are averaged over about 0.1 eV, so beside a steep edge they take in its tail.", "The rest of the states lies in shells that aren't named, such as most elements' outer s, or in no orbital, as between the atoms. Most metals' empty p shells aren't projected on, so their neighbours' counts and shares take in part of that weight.", "The remaining notes are on the crystal's structure and ground state.", "r²SCAN puts the magnetic metals Cr, Fe and Co too low in energy beside many of their compounds, so one that has been made can seem unstable, most of all where that element is among its competing phases.", "r²SCAN can give a metal moments that are too large, or that the real one lacks, and can choose the wrong order."], "structure": {"cell": {"a": 5.681, "b": 5.62, "c": 3.851, "beta": 94.42}, "sites": [["Mn", "4e", 0.25, 0.25, 0], ["Fe", "2c", 0, 0, 0.5], ["Ge", "2d", 0, 0.5, 0.5], ["C", "2a", 0, 0, 0]], "relaxed_in": "r²SCAN", "starting_structure": "a calculated one from the Alexandria database"}, "values": {"filled_shells": {"Mn 3d": {"electrons_per_atom": 5.6, "centre_eV": -2.98, "lower_mark_eV": -5.4, "upper_mark_eV": -1.0}, "Fe 3d": {"electrons_per_atom": 6.6, "centre_eV": -3.06, "lower_mark_eV": -5.6, "upper_mark_eV": -1.0}, "Ge 4s": {"electrons_per_atom": 1.6, "centre_eV": -9.46, "lower_mark_eV": -10.3, "upper_mark_eV": -4.0}, "Ge 4p": {"electrons_per_atom": 3.3, "centre_eV": -3.89, "lower_mark_eV": -6.4, "upper_mark_eV": -1.2}, "C 2p": {"electrons_per_atom": 3.6, "centre_eV": -5.01, "lower_mark_eV": -7.0, "upper_mark_eV": -1.8}}, "states_at_the_fermi_level_per_eV_per_atom": 0.38, "mean_states_per_eV_per_atom_in_ranges_from_the_fermi_level": {"−1.5 to 0 eV": 0.6, "−0.3 to 0 eV": 0.34, "0 to 0.3 eV": 0.36, "0 to 1.5 eV": 0.6}, "shares_at_the_fermi_level_percent": {"Mn 3d": 55, "Fe 3d": 16, "Ge 4p": 13, "C 2p": 6, "Ge 4s": 2, "the rest": 7}, "states_at_the_fermi_level_per_eV_per_atom_of_its_element": {"Mn 3d": 0.52, "Fe 3d": 0.31, "Ge 4s": 0.037, "Ge 4p": 0.24, "C 2p": 0.11}}, "ground_state": {"method": "r²SCAN", "program": "our DFT code", "energy_above_hull_meV_per_atom": 69, "magnetic_order": "antiferromagnetic"}, "notes_on_the_results": {"notes": ["Within 1.5 eV of the Fermi level the density of states, per eV and atom and averaged over about 0.1 eV, is highest (1.09) at the lower end of that range. Within 1.5 eV of the Fermi level it is lowest (0.28) at −0.40 eV.", "The remaining notes are on the crystal's structure and ground state.", "The crystal's relaxation began in space group P4/mmm with 5 atoms in the primitive cell, and didn't keep that symmetry."]}, "run_times": {"this_property": ["Our DFT code, r²SCAN single point with density of states (10 atoms, 8×8×8 k-mesh, 3,150-point k-mesh for the density of states, spin-polarised): 1.8 min on 16 vCPUs (AMD EPYC)."]}}